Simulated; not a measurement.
{"formula": "Rb3Bi", "space_group": "P6_3/mmc", "property": "infrared spectrum", "method": {"name": "r²SCAN+rVV10, from the harmonic vibrations at Γ and the Born charges, with the response to a field in r²SCAN", "program": "dft", "known_error": "In our tests of r²SCAN on 200 measured infrared and Raman lines of 41 crystals, half of the frequencies were within 1.6% and nine in ten within 7%, soft ones worst, but no intensity was compared with a measurement."}, "notes": ["Only a few kinds of bond are examined in naming a mode's motion, so it may also stretch others.", "The lines are at their harmonic, transverse frequencies. Stability away from Γ wasn't calculated. Intensities are areas, averaged over directions and for a mole of the formula as it's written. A relative one has the largest as 100, and is null where symmetry forbids the line. Brackets give the direction of the field that is absorbed. Only the main shares of the kinetic energy are given.", "The remaining notes are on the crystal's structure and ground state.", "Without spin–orbit coupling, the gap in r²SCAN+rVV10 of a compound of Pb, Bi or Po can be far wider than the real one, as it is in PbTe and Bi₂Te₃.", "With spin–orbit coupling a gap in r²SCAN+rVV10 is usually too narrow, so it needn't be nearer the real one than the gap without."], "caution": "Some of these results are doubtful; see the notes after them.", "values": {"infrared_active_lines": 4, "strongest_line_cm-1": null}, "structure": {"cell": {"a": 6.407, "c": 11.307}, "sites": [["Rb", "2b", 0, 0, 0.25], ["Rb", "4f", "1/3", "2/3", 0.5833], ["Bi", "2c", "1/3", "2/3", 0.25]], "relaxed_in": "r²SCAN+rVV10", "starting_structure": "a calculated one from the Materials Project"}, "ground_state": {"method": "r²SCAN+rVV10", "program": "dft", "energy_above_hull_meV_per_atom": 0, "magnetic_order": "none"}, "notes_on_the_results": {"notes": ["In r²SCAN+rVV10 the least direct gap is only 0.27 eV, under our limit of 0.3 eV, below which the response to a field may not be converged. So the spectrum's numbers are only as calculated, and none but the number of lines counts as a value.", "By symmetry, the optical modes are A1g + E1g + 3E2g, seen in Raman spectra alone; 2A2u + 2E1u, seen in infrared spectra alone; and 3B1g + B2u + E2u, seen in neither.", "The Born charges, as means over directions and each element's atoms, are 0.85 for Rb and −2.56 for Bi.", "Spin–orbit coupling closes the gap in r²SCAN+rVV10, so these values, which leave it out, may be far off.", "The remaining notes are on the crystal's structure and ground state.", "Spin–orbit coupling takes the ground state's density of states at the Fermi level from 0.00 to 1.27 per eV per atom."]}, "run_times": {"this_property": ["r²SCAN+rVV10 finite-difference Γ-point phonons with their ground state, 2 runs (8 atoms): 1.8 min (144 k-points) and 4.1 min (486 k-points) on 16 vCPUs (Intel Xeon).", "r²SCAN DFPT permittivity and Born charges with their ground state (8 atoms, 144 k-points, further k-points of its own for the field's response): 51 s on 16 vCPUs (Intel Xeon).", "Together these used 1.8 vCPU-hours."]}}